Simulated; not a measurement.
{"formula": "SiC", "space_group": "P6_3mc", "property": "point defect", "of": {"defect": "interstitial Cr"}, "method": {"name": "DD-RSH-CAM supercell at one k-point, with the atoms relaxed from where r²SCAN left them after a search in PBEsol, and corrected for its size, with r²SCAN's changes of energy in a larger supercell of 184 atoms", "program": "VASP 6.6.1, with our DFT code for the band gap and the permittivities, and pydefect 0.10.1 for the correction", "known_error": "Only four levels of V to Ni in semiconductors were checked, which were 0.5 eV from measured ones on average and up to 1.2; those tests had no larger supercell and no relaxation in the hybrid. This method failed a later check on impurities of many sorts, though it would have passed without the cases in Ge. It missed 6 of 24 measured levels, and we allowed at most a fifth. With each missed one put at a band edge, it was off by 19% of the gap on average, and a guess of mid-gap by 28%. That leaves out 82 more, which it hadn't settled or hadn't been run for. Of the 17 in hosts other than Ge it missed 3, and was off by 14%, against that guess's 25%."}, "notes": ["Charges from +4 to −4 were calculated, in a supercell of 96 atoms whose images lie 10.1 Å apart. There, at one mean-value k-point, away from Γ, VASP relaxed 57 defect structures with PBEsol, and then, with r²SCAN, the best at each charge that the defect held. A relaxation stops, often at its first step in the second functional, once it is predicted to gain under 4 meV more in the first or 8 meV in the second, and that gain is counted. One that runs out of steps may have up to 50 meV left. The size correction (after Kumagai and Oba) uses a static permittivity of 9.8 to 10.4 by axis.", "Where Cr has a partly filled d or f shell, its levels are less sure, since its starting structures and spins come from semilocal functionals, and a hybrid too can misplace such a shell.", "Only its likeliest places were calculated, so a lower one may have been missed. Only the nearest neighbours are listed, so longer bonds may be left out.", "The remaining notes are on the crystal's structure and ground state.", "A crystal with this formula and space group has been made, but this one began from another, predicted structure, and needn't have the same arrangement of atoms.", "The gap in r²SCAN is typically 20 to 30% too narrow, by our tests."], "values": {"host_band_gap_eV": 3.36, "stable_charges": [3, 2, 1, 0], "transition_levels": [{"charges": "+3/+2", "above_valence_band_eV": 0.88, "below_conduction_band_eV": 2.48}, {"charges": "+2/+1", "above_valence_band_eV": 1.56, "below_conduction_band_eV": 1.79}, {"charges": "+1/0", "above_valence_band_eV": 2.89, "below_conduction_band_eV": 0.47}], "capture_of_a_carrier": {"charge_before": 2, "captures": "electron", "zero_phonon_line_eV": 1.79, "relaxation_energy_eV": 0.37, "mean_phonon_energy_meV": 96, "huang_rhys_factor": 3.9, "classical_barrier_to_nonradiative_capture_eV": 1.35, "emission_peak_if_radiative_eV": 1.42, "emission_width_at_300_K_eV": 0.46}}, "structure": {"cell": {"a": 3.078, "c": 10.076}, "sites": [["Si", "2a", 0, 0, 0], ["Si", "2b", "1/3", "2/3", 0.2501], ["C", "2a", 0, 0, 0.1874], ["C", "2b", "1/3", "2/3", 0.4381]], "relaxed_in": "r²SCAN", "starting_structure": "a calculated one from the Alexandria database"}, "ground_state": {"method": "r²SCAN", "program": "our DFT code", "energy_above_hull_meV_per_atom": 0, "magnetic_order": "none"}, "notes_on_the_results": {"notes": ["VASP then relaxed the perfect cell and ten of the defect's structures in DD-RSH-CAM, on the same lattice. The perfect cell's atoms hardly moved. The valence-band top is the perfect cell's highest level, moved by r²SCAN's step from its k-point to the true top, and the gap of 3.4 eV is DD-RSH-CAM's by our DFT code. DD-RSH-CAM's share of exact exchange falls from 100% at short range to 15% at long range, which is the inverse of the crystal's electronic permittivity, and is half way between at 0.3 Å.", "With r²SCAN, VASP also relaxed the states that are stable or nearly so in a larger supercell, of 184 atoms whose images lie 13.0 Å apart, and corrected them likewise. That changed their energies by −0.10 eV at +3, −0.03 eV at +2, −0.03 eV at +1 and −0.02 eV at 0. DD-RSH-CAM wasn't run in that cell, and its energies at those charges are given the same changes.", "As the Fermi level rises through the gap, the defect's charge goes from +3 to +2, then +1, then 0. (+3/+2) lies 0.88 eV above the valence-band top and 2.48 eV below the conduction-band bottom. (+2/+1) lies 1.56 eV above the valence-band top and 1.79 eV below the conduction-band bottom. (+1/0) lies 2.89 eV above the valence-band top and 0.47 eV below the conduction-band bottom. No negative state was found to be stable in the gap (though the crossing (0/−2) lies only 0.18 eV inside the conduction band).", "Counting from the valence-band top, the study from r²SCAN's energies, in HSE06's gap of 3.1 eV, has (+3/+2) at 0.66 eV; (+2/+1) at 1.21 eV; (+1/0) at 2.39 eV. That puts (+3/+2) 2.48 eV, (+2/+1) 1.93 eV and (+1/0) 0.75 eV below HSE06's conduction-band bottom.", "At a charge of +3, with three unpaired electrons and 89% of the atoms' spin on one Cr, it has 6 C at 2.05 to 2.26 Å and 3 Si at 2.22 Å. At a charge of +2, with two unpaired electrons and 89% of the atoms' spin on one Cr, it has 6 C at 2.09 to 2.25 Å and 3 Si at 2.14 to 2.19 Å. At a charge of +1, with one unpaired electron and 89% of the atoms' spin on one Cr, it has 6 Si at 2.12 to 2.55 Å and 6 C at 2.14 to 2.26 Å. At a charge of 0, it has 6 Si at 2.11 to 2.49 Å and 6 C at 2.17 to 2.26 Å.", "In DD-RSH-CAM some of the charge is in a band at a charge of +4 and −1, so those are left out.", "The defect's own relaxation in DD-RSH-CAM gained 0.03 eV at +3, 0.02 eV at +2, 0.01 eV at +1, 0.02 eV at 0, 0.12 eV at −2, 0.02 eV at −3 and 0.01 eV at −4.", "At a charge of +2 the defect can capture an electron from the conduction-band bottom, which frees 1.79 eV. The atoms then move, by 0.6 amu^½ Å in mass-weighted distance, and give 0.37 eV to phonons, so the emission peaks at 1.42 eV. Of that relaxation, 0.10 eV is the correction for the cell's size, mostly for the ions' polarisation beyond it. The motion and its forces are only those within the cell. By the forces that set off that motion, the phonons' mean energy is 96 meV, and so the Huang–Rhys factor is 3.9. That makes the band 0.45 eV wide at half its height in the cold, and 0.46 eV at 300 K. The two states' parabolas cross 1.3 eV up, which is the classical barrier to capture without light. Any error in DD-RSH-CAM's gap passes into these energies. Stiff modes rule the phonons' mean energy, so the Huang–Rhys factor is a lower bound. This isn't the light of a transition within Cr's own d or f shells, which wasn't calculated. This hybrid's light wasn't checked against measurement.", "The functionals r²SCAN, HSE06 and DD-RSH-CAM agree that this defect can turn positive (a donor level), and that it is stable at a charge of +3, +2, +1 and 0. A level counts here however deep it is, and needn't dope the crystal. Further charges may be stable in r²SCAN. Of the levels that can be compared, (+3/+2) differs most: r²SCAN, HSE06 and DD-RSH-CAM put it 21%, 15% and 26% of the way up their gaps, and differ by 11% of the gap. These results aren't independent: each hybrid starts from r²SCAN's structures and spins and tries no other charge, and r²SCAN takes HSE06's band edges.", "Across a series of dopants between the atoms in this crystal, r²SCAN, HSE06 and DD-RSH-CAM mostly agree on the trend of the levels that all three give as values. Among 19 dopants, 210 pairs of those levels have the same charges and lie at least 5% of the gap apart in some functional, and all three put 181 of these pairs in the same order. That leaves out any level that one of them doesn't settle, on which they may agree less. On whether a dopant can turn positive, negative, both or neither anywhere in the gap, they agree for 19 of the 19 whose stable charges all three give."]}, "run_times": {"this_property": ["Our DFT code, r²SCAN DFPT permittivity and Born charges with their ground state (8 atoms, 192 k-points, further k-points of its own for the field's response): 10 s on 4 vCPUs (AMD EPYC).", "Our DFT code, RPA@r²SCAN dielectric matrix at one q-point with its ground state (8 atoms, 9 k-points, 742 empty bands, 150 eV screening cutoff): 9 s on 4 vCPUs (AMD EPYC).", "Our DFT code, DD-RSH-CAM single point (8 atoms, 192 k-points): 10 s on 16 vCPUs (AMD EPYC).", "Our DFT code, DD-RSH-CAM's screened stand-in single point with band energies (8 atoms, 192 k-points, bands at 2 k-points): 21 s on 16 vCPUs (AMD EPYC).", "Our DFT code, r²SCAN single point (8 atoms, 192 k-points): 10 s on 4 vCPUs (Intel Xeon).", "Our DFT code, HSE06 single point with band energies (8 atoms, 192 k-points, bands at 2 k-points): 10 s on 16 vCPUs (Intel Xeon).", "Our DFT code, r²SCAN single point with band energies (8 atoms, 300 k-points, bands at 4 k-points): 7 s on 4 vCPUs (Intel Xeon).", "Our DFT code, r²SCAN DFPT Γ-point phonons, permittivity and Born charges with their ground state (8 atoms, 192 k-points, further k-points of its own for the field's response): 13 s on 16 vCPUs (Intel Xeon).", "pydefect, finite-size charge corrections, 76 runs: 1 to 4 s each on 4 vCPUs, summing to 3.1 min.", "Its runs, timed or not, include those on the perfect crystal, and the semilocal search for the defect's structures."]}}